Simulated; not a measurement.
{"formula": "Sc2CoSn2", "space_group": "I4_1/amd", "property": "optical response and colour of a metal", "method": {"name": "r²SCAN", "program": "dft", "known_error": "In our tests on 21 metals, its reflectance near 633 nm missed the measured one by 4 percentage points in the median, but by 19 to 28 in copper, TiN and AuAl₂, and in an earlier test by 38 in VN."}, "notes": ["The spectrum is that of independent particles, without local fields or spin–orbit coupling. The free electrons' damping isn't calculated, but taken as 0.1 eV. The transitions between bands are smeared by 0.1 eV, and their lifetimes, which would smooth peaks and dips, are left out.", "A reflectance is a flat surface's at normal incidence, and the colour is that of its mirror reflection in daylight. They and ε are means over polarisations. The film is free-standing and has that mean ε, and the sunlight is AM1.5G. The sphere is far smaller than the wavelength, and a value for a range is a mean over photon energy.", "These are the figures of the magnetic order that is given, and can change much with that order. The plasma energy and colour can be far off if the moments are false.", "The lowest plasmon is taken as the first energy at which ε₁ rises through zero with an ε₂ under 2, or under 5 if that zero is sharp. The strongest peak of energy loss can lie far higher. Over 8 eV ε₁ often grazes zero, so the plasmon can be many eV wide, and another zero could have counted. Its energy hasn't been tested against measurement.", "The remaining notes are on the crystal's structure and ground state.", "r²SCAN puts the magnetic metals Cr, Fe and Co too low in energy beside many of their compounds, so one that has been made can seem unstable, most of all where that element is among its competing phases.", "r²SCAN can give a metal moments that are too large, or that the real one lacks, and can choose the wrong order."], "caution": "The crystal's structure or ground state is in some doubt; see the notes after the results.", "structure": {"origin_choice": 2, "cell": {"a": 4.393, "c": 20.979}, "sites": [["Sc", "8e", 0, 0.25, 0.0569], ["Co", "4a", 0, 0.75, 0.125], ["Sn", "8e", 0, 0.25, 0.196]], "relaxed_in": "r²SCAN", "starting_structure": "a calculated one from the Alexandria database"}, "values": {"unscreened_plasma_energy_of_free_electrons_eV": 1.65, "least_unscreened_plasma_energy_over_polarisations_eV": 1.56, "polarisation_of_plasmon_and_onset": "none, as they are those of the mean ε", "lowest_plasmon_eV": 14.59, "interband_onset_eV": null, "reflectance_percent": {"450 nm": 50, "550 nm": 50, "633 nm": 50, "650 nm": 50}, "permittivity_at_633_nm": {"ε1": 6.7, "ε2": 21}, "interband_ε2": {"0.5 eV": 41, "0.75 eV": 13, "1 eV": 23, "1.25 eV": 32, "1.5 eV": 30, "2 eV": 20, "3 eV": 15, "5 eV": 10}, "colour_CIELAB": {"L*": 76, "a*": 0, "b*": 0, "C*": 0}, "sunlight_absorbed_by_an_opaque_piece_percent": 48, "daylight_through_a_10_nm_film_percent": 23, "width_of_hyperbolic_range_eV": 0.0, "absorption_of_a_small_sphere_in_water_um2_per_um3": {"400 to 700 nm": 12, "700 to 1350 nm": 3.9}, "mean_interband_ε2_from_800_to_2500_nm": 26}, "ground_state": {"method": "r²SCAN", "program": "dft", "energy_above_hull_meV_per_atom": 69, "magnetic_order": "ferromagnetic"}, "notes_on_the_results": {"notes": ["The free electrons' plasma energy is 1.65 eV (1.7 across c and 1.6 along c). The mean ε₁ first rises through zero at 0.17 eV, but with an ε₂ of 89 that is too damped to count as a plasmon. The lowest zero that is sharp, or has little loss, is the plasmon at 14.59 eV.", "Up to 8 eV, the mean ε₂ of the transitions between bands has a local peak of 33 at 1.4 eV. It is already over 1 at 0.3 eV, the lowest energy that is looked at, so no onset is given. A clear window, in which it stays under 1 just above the plasmon, is looked for only where the plasmon lies under 5 eV.", "At 633 nm, depending on the polarisation, it reflects 49% across c and 52% along c, a contrast of 3 points.", "The absorption of a small sphere of it in water has no strong, clear peak between 0.5 and 5 eV, but rises to 51 μm² per μm³ by 5 eV. The sphere's plasmon needs ε₁ near −3.5 and a small ε₂.", "From 3.44 eV to 4.28 eV, ε₁ is negative for one polarisation and positive for another, and that is the widest of several such stretches. But to count as hyperbolic it has to be larger in size than ε₂ in both, and no such range is 0.05 eV wide. Within that stretch it comes nearest at 3.88 eV, where ε is 1.6 + 12i across c and −2.3 + 14i along c.", "The remaining notes are on the crystal's structure and ground state.", "Another structure of this formula, one built by analogy with a form of Sc₂CoSi₂, in space group C2/m, lies 10 meV per atom below the crystal."]}, "run_times": {"this_property": ["r²SCAN single point with independent-particle optics (10 atoms, 512 k-points, 159 bands, k·p interpolation between the k-points, spin-polarised): 81 s on 16 vCPUs (Intel Xeon)."]}}